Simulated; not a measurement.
{"formula": "Y(OH)Se", "space_group": "P2_1/m", "property": "orbital make-up of the electronic states", "method": {"name": "r²SCAN, with Löwdin's projections of the states", "program": "our DFT code", "known_error": "In our tests on 61 crystals, our DFT code and VASP agreed within 0.05 eV on a centre and 1 point on a share nine times in ten, but another choice of orbitals often changes a share by 10 to 60% of itself, and typically moves a centre by 0.1 eV, or by 0.3 for an early metal's d and 0.7 for a metal's p."}, "notes": ["Our DFT code projects the states on free atoms' orbitals, made orthogonal by Löwdin's method, and our own script averages over energy, so counts and shares are approximate.", "A shell's centre is the mean energy of the middle 80% of its filled states, over all its element's atoms, and its marks are the means around their 10% and 90% points. Its count includes its share of the bonds, so a formally empty shell has one too.", "What a shell has below the lowest energy that is counted, as in the 2s bands of N, O and F, is left out, so its count can be short.", "Energies are from the valence-band top, and states are counted down to −12 eV. A shell may have gaps between its marks, so its centre is a mean and needn't be a level. Weight in a distant band can pull a mark far out, and the centre too.", "The shares of the highest filled and the lowest empty state are means over any states that are degenerate with them. Those within 0.3 eV can differ, since a flatter band nearby can outweigh that state.", "The rest of the states lies in shells that aren't named, such as most elements' outer s, or in no orbital, as between the atoms. Most metals' empty p shells aren't projected on, so their neighbours' counts and shares take in part of that weight.", "The d shell of Y is wide enough to take in part of the neighbours' states, so its weight in the filled states can be too high.", "These states are calculated without spin–orbit coupling, which would split Se 4p.", "The remaining notes are on the crystal's structure and ground state.", "The gap in r²SCAN is typically 20 to 30% too narrow, by our tests."], "values": {"filled_shells": {"Y 4d": {"electrons_per_atom": 1.5, "centre_eV": -3.47, "lower_mark_eV": -9.9, "upper_mark_eV": -1.1}, "O 2p": {"electrons_per_atom": 5.0, "centre_eV": -5.01, "lower_mark_eV": -7.6, "upper_mark_eV": -3.2}, "H 1s": {"electrons_per_atom": 0.3, "centre_eV": -7.47, "lower_mark_eV": -7.9, "upper_mark_eV": -5.6}, "Se 4p": {"electrons_per_atom": 4.8, "centre_eV": -1.61, "lower_mark_eV": -3.0, "upper_mark_eV": -0.7}}, "shares_within_0.3_eV_of_the_valence_band_top_percent": {"Se 4p": 87, "Y 4d": 8, "O 2p": 4, "the rest": 1}, "shares_within_0.3_eV_of_the_conduction_band_bottom_percent": {"Y 4d": 86, "Se 4p": 5, "O 2p": 2, "H 1s": 1, "the rest": 6}, "shares_of_the_highest_filled_state_percent": {"Se 4p": 90, "Y 4d": 5, "O 2p": 4, "the rest": 1}, "shares_of_the_lowest_empty_state_percent": {"Y 4d": 86, "Se 4p": 6, "O 2p": 2, "H 1s": 1, "the rest": 5}}, "structure": {"cell": {"a": 5.707, "b": 4.007, "c": 6.441, "beta": 114.33}, "sites": [["Y", "2e", 0.147, 0.25, 0.2792], ["O", "2e", 0.8315, 0.25, 0.9049], ["H", "2e", 0.6568, 0.25, 0.895], ["Se", "2e", 0.6861, 0.25, 0.3532]], "relaxed_in": "r²SCAN", "starting_structure": "a calculated one, made by putting other elements into a structure from the Materials Project or the Crystallography Open Database and relaxing it with the learned potential PET-OMat"}, "ground_state": {"method": "r²SCAN", "program": "our DFT code", "energy_above_hull_meV_per_atom": 0, "magnetic_order": "none"}, "run_times": {"this_property": ["Our DFT code, r²SCAN single point with density of states (8 atoms, 150 k-points, 1,540-point k-mesh for the density of states): 8 s on 16 vCPUs (AMD EPYC)."]}}